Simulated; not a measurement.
{"formula": "Cu2CoFe3(PO4)6", "space_group": "P1", "property": "magnetic ground state among collinear orders", "method": {"name": "r²SCAN+U (U = 3 eV on Cu, 2.3 eV on Co and 2.5 eV on Fe)", "program": "dft", "known_error": "On oxides and halides with a U in our tests, it told rightly whether a magnet has a net moment or is an antiferromagnet in 158 of 184, missed measured ordered moments by 0.3 μB on average, and gave an order to 10 of 11 that really have none. Its competing phases and elements may have used any of our builds. Put on one zero, their energies agreed within 0.13 meV per atom in nine of ten, but about one magnetic run in fifty ended in another state."}, "notes": ["The moments are spins alone, and a site's is that within a sphere whose radius is about 0.4 of its atom's shortest bond.", "A label such as Cu1 counts that element's sites, in the structure's order.", "The polarisation is averaged over about 0.1 eV.", "Moments that are too large can reverse the polarisation's sign, as they do in iron.", "With a U, an order of the d orbitals can distort a crystal far more than it really does."], "caution": "Some of these results are doubtful; see the notes after them.", "structure": {"cell": {"a": 8.247, "b": 8.336, "c": 8.533, "alpha": 117.76, "beta": 92.53, "gamma": 118.09}, "sites": [["Cu", "1a", 0, 0, 0], ["Cu", "1a", 0.4959, 0.9899, 0.4865], ["Co", "1a", 0.852, 0.2766, 0.1409], ["Fe", "1a", 0.1398, 0.7011, 0.8409], ["Fe", "1a", 0.3583, 0.2878, 0.643], ["Fe", "1a", 0.6393, 0.7048, 0.3489], ["P", "1a", 0.0589, 0.7822, 0.5236], ["P", "1a", 0.2413, 0.4775, 0.0305], ["P", "1a", 0.4534, 0.1992, 0.2419], ["P", "1a", 0.5463, 0.7872, 0.7435], ["P", "1a", 0.7561, 0.5278, 0.9646], ["P", "1a", 0.9437, 0.2046, 0.4596], ["O", "1a", 0.0222, 0.5679, 0.3713], ["O", "1a", 0.0654, 0.8137, 0.7181], ["O", "1a", 0.0786, 0.2962, 0.0475], ["O", "1a", 0.1046, 0.1782, 0.5118], ["O", "1a", 0.1731, 0.5997, 0.9885], ["O", "1a", 0.2532, 0.0288, 0.081], ["O", "1a", 0.2602, 0.9661, 0.5494], ["O", "1a", 0.3116, 0.3675, 0.8809], ["O", "1a", 0.3886, 0.8123, 0.8139], ["O", "1a", 0.3989, 0.6583, 0.2261], ["O", "1a", 0.4488, 0.1657, 0.4065], ["O", "1a", 0.4991, 0.4232, 0.3073], ["O", "1a", 0.5054, 0.5629, 0.6725], ["O", "1a", 0.5555, 0.8269, 0.5826], ["O", "1a", 0.5938, 0.3329, 0.7732], ["O", "1a", 0.6117, 0.171, 0.1716], ["O", "1a", 0.6935, 0.6478, 0.1156], ["O", "1a", 0.7411, 0.0249, 0.4374], ["O", "1a", 0.7453, 0.9585, 0.906], ["O", "1a", 0.8251, 0.4117, 0.0143], ["O", "1a", 0.8948, 0.8103, 0.4853], ["O", "1a", 0.9114, 0.6974, 0.9333], ["O", "1a", 0.9375, 0.1714, 0.2666], ["O", "1a", 0.9775, 0.4201, 0.6103]], "relaxed_in": "r²SCAN+U (U = 3 eV on Cu, 2.3 eV on Co and 2.5 eV on Fe)", "starting_structure": "a calculated one from the Materials Project"}, "values": {"magnetic_order": "ferrimagnetic", "kind_of_order_is_decided_in_this_method": false, "net_moment_μB_per_formula_unit": 7.01, "magnetisation_T": 0.19, "site_moments_μB": {"Cu1": -0.79, "Cu2": -0.78, "Co": -3.03, "Fe3": 3.93, "Fe2": 3.85, "Fe1": 3.83, "O9": 0.08, "O24": 0.07, "O12": 0.07, "O13": 0.07, "O4": 0.05, "O8": 0.05, "O16": -0.17, "O1": -0.12, "O20": -0.27, "O2": -0.08, "O15": -0.12, "O19": -0.11, "O23": -0.11, "O3": -0.12}, "spin_polarisation_at_fermi_level_percent": 85, "list_of_orders": [{"order": "the ground state's order (spins opposed in none of the Co–Cu1 pairs at 2.91 Å, all of the Cu2–Fe3 pairs at 2.93 Å, all of the Cu2–Fe2 pairs at 2.99 Å and all of the Cu1–Fe1 pairs at 3.01 Å)", "energy_meV_per_magnetic_atom": -19.2}, {"order": "spins opposed in all of the Co–Cu1 pairs at 2.91 Å, all of the Cu2–Fe3 pairs at 2.93 Å, all of the Cu2–Fe2 pairs at 2.99 Å and none of the Cu1–Fe1 pairs at 3.01 Å", "energy_meV_per_magnetic_atom": -15.0}, {"order": "spins opposed in none of the Co–Cu1 pairs at 2.91 Å, none of the Cu2–Fe3 pairs at 2.93 Å, none of the Cu2–Fe2 pairs at 2.99 Å and all of the Cu1–Fe1 pairs at 3.01 Å", "energy_meV_per_magnetic_atom": -13.8}, {"order": "Co and Fe opposed to Cu (spins opposed in all of the Co–Cu1 pairs at 2.91 Å, all of the Cu2–Fe3 pairs at 2.93 Å, all of the Cu2–Fe2 pairs at 2.99 Å and all of the Cu1–Fe1 pairs at 3.01 Å)", "energy_meV_per_magnetic_atom": -11.6}, {"order": "Co opposed to Cu and Fe (spins opposed in all of the Co–Cu1 pairs at 2.91 Å, none of the Cu2–Fe3 pairs at 2.93 Å, none of the Cu2–Fe2 pairs at 2.99 Å and none of the Cu1–Fe1 pairs at 3.01 Å)", "energy_meV_per_magnetic_atom": -10.2}, {"order": "parallel spins", "energy_meV_per_magnetic_atom": 0}]}, "ground_state": {"method": "r²SCAN+U", "program": "dft", "energy_above_hull_meV_per_atom": 96}, "notes_on_the_results": {"notes": ["By their coarse meshes of k-points, the list's energies can be several meV off.", "The crystal's relaxation began in space group R3 with 36 atoms in the primitive cell, and didn't keep that symmetry.", "The magnetic order is undecided, since the lowest states are too close to rank with confidence. One of them has opposed spins and no net moment, and the values are for another. Spins are parallel out to 2.91 Å, and opposed in all of the Cu2–Fe3 pairs at 2.93 Å and in all of the Cu2–Fe2 pairs at 2.99 Å.", "No state is clearly lower than this one, of those found from 60 collinear starts. The list's distances and energies, per Cu or Co or Fe atom, are from rougher runs with fewer k-points, on one structure close to the final one. With the two compared states relaxed and with the full k-points, this state lies 13.5 meV per Cu or Co or Fe atom below parallel spins. The list leaves out further states, from −8.1 up.", "The electrons with a U may settle in several states, and this is the lowest that a search found in this cell. The orbitals with a U have less symmetry than the starting structure, and the atoms were free to follow. A run that starts from free atoms' orbitals, with high parallel spins, ends instead in another metallic state. That lies 13 meV per atom above the lowest state that a search of the orbitals finds, with both on a starting guess that a learned potential had relaxed and DFT hadn't.", "The ground state's Fermi level lies about 0.3 eV below a gap of about 1.3 eV, with 2 holes between them for every 36 atoms. The minority spin has a gap of 2.58 eV, with the Fermi level within 0.05 eV of its lower edge.", "The crystal comes out as a metal with its U, which suits insulators: a U favours moments, and an order of charges or orbitals that would open a gap can be missed."]}}